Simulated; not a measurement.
{"material": "amorphous Bi₆₆Pb₃₄ oxide", "nominal_atomic_percent": {"Bi": 28.33, "O": 57.08, "Pb": 14.59}, "how_its_cells_were_made": "The learned potential PET-MAD-S 1.6 cooled 6 melts of about 99 atoms (starting temperature 3900 to 4400 K) at 87 to 97 K/ps, with its pressure corrected to DFT's, to 45% of their starting temperature, and then to 300 K in a few ps. VASP, in r²SCAN+rVV10 without spin, then relaxed each glass's atoms and volume at 0 K. Springs kept the hot anions from pairing. So fast a quench leaves more disorder than a real glass has, and the composition may really crystallise or unmix.", "cell": "Number 3 of 6. One cell's values scatter about the glass's.", "atoms_in_the_cell": {"Bi": 28, "O": 56, "Pb": 14}, "structure": {"method": "A learned potential's quench, last relaxed in r²SCAN+rVV10 by our DFT code.", "cubic_cell_side_angstrom": 12.762, "positions_angstrom": {"Bi": [[0.74, 10.11, 6.46], [2.34, 5.17, 6.76], [11.58, 6.44, 12.19], [8.93, 6.38, 9.14], [10.12, 1.01, 10.39], [5.42, 0.55, 3.27], [8.4, 4.51, 12.03], [12.13, 10.31, 11.61], [1.9, 12.05, 0.41], [10.9, 11.82, 1.92], [6.01, 6.79, 2.53], [8.65, 9.5, 10.92], [7.64, 6.96, 5.67], [0.67, 12.75, 4.21], [7.0, 10.05, 3.56], [7.05, 12.45, 6.27], [5.87, 11.17, 10.0], [2.66, 7.78, 1.13], [2.04, 6.04, 10.93], [11.92, 4.07, 8.79], [10.18, 5.19, 3.48], [4.93, 3.51, 0.36], [2.75, 9.64, 10.63], [3.32, 2.98, 9.82], [3.26, 10.35, 3.91], [9.18, 8.12, 1.73], [7.6, 0.71, 0.44], [11.55, 7.27, 5.96]], "O": [[5.34, 8.63, 3.36], [1.21, 10.09, 12.62], [0.73, 10.62, 4.33], [7.13, 10.37, 5.62], [6.41, 2.23, 1.26], [6.46, 9.76, 11.56], [7.63, 10.21, 9.18], [9.1, 1.61, 8.69], [8.09, 7.5, 10.87], [6.43, 4.9, 12.65], [0.11, 10.17, 9.66], [4.33, 6.53, 1.31], [10.08, 4.65, 7.91], [7.85, 4.75, 10.05], [12.68, 7.94, 11.24], [11.42, 12.76, 9.11], [7.9, 7.97, 3.91], [0.22, 12.02, 1.98], [0.15, 12.36, 11.56], [10.33, 8.14, 12.73], [7.03, 7.78, 0.97], [3.21, 4.36, 11.42], [4.97, 2.39, 11.37], [0.25, 5.22, 6.59], [0.31, 4.88, 11.05], [8.19, 2.47, 11.68], [3.64, 11.21, 11.7], [5.52, 11.62, 7.56], [8.73, 5.32, 4.96], [4.5, 9.54, 9.34], [0.31, 12.28, 6.33], [1.58, 2.04, 10.45], [9.23, 5.98, 1.84], [12.11, 2.36, 7.42], [3.5, 8.24, 12.02], [3.25, 10.54, 6.28], [10.09, 8.83, 9.29], [9.62, 2.24, 5.64], [11.03, 7.08, 3.82], [6.09, 12.25, 1.33], [2.82, 12.47, 4.32], [10.8, 9.95, 2.78], [0.58, 8.12, 5.18], [1.51, 6.31, 0.27], [7.14, 0.09, 11.25], [3.02, 10.92, 1.83], [7.45, 0.2, 3.94], [2.18, 3.25, 6.11], [9.19, 7.88, 6.6], [11.45, 9.4, 6.52], [11.31, 2.75, 10.52], [2.33, 4.73, 8.8], [5.37, 0.73, 5.55], [5.19, 11.26, 3.8], [10.75, 0.16, 3.66], [10.68, 6.05, 10.27]], "Pb": [[0.81, 12.66, 9.42], [0.28, 2.85, 12.0], [8.5, 3.33, 7.16], [6.79, 1.95, 9.99], [3.51, 0.05, 6.63], [10.85, 0.51, 6.93], [0.05, 3.2, 5.52], [5.02, 9.48, 7.11], [9.41, 9.99, 7.39], [12.17, 8.11, 9.08], [9.13, 1.7, 3.63], [5.93, 7.29, 11.68], [12.72, 8.85, 3.05], [5.1, 10.33, 0.69]]}}, "density": {"method": "The volume that VASP's r²SCAN+rVV10 gave after the learned potential's quench.", "known_error": "It was 4% from the measured density (root mean square) in 45 oxide glasses and dense films.", "caution": "Some of these results are doubtful; see the notes after them.", "g_per_cm3": 7.71, "notes_on_the_results": {"caution": ["In this cell, 10% of the volume lies over 2.2 Å from any atom, where another cell of this glass has 3%. Such holes can put the density, the conductivity and the dielectric constants far under a dense film's."]}}, "thermal_conductivity": {"method": "Calculated by the harmonic theory of Allen and Feldman, in r²SCAN+rVV10 without spin, by our plane-wave PAW DFT code. That relaxed the cell's atoms again at its volume, to 0.003 eV/Å, and found its force constants by perturbation theory, at 500 eV and Γ. They were interpolated to 4×4×4 wavevectors, with the long-ranged forces of the Born charges. A mode's diffusivity sums its couplings to the others by the heat flux, and we gave that sum's delta function a Gaussian's standard deviation of 0.64 meV, which is four spacings of the lower half of the modes. The modes have Bose–Einstein statistics, and the structure is frozen at every temperature. Anharmonicity, the long free paths of sound waves, any electrons' heat and a film's interfaces are left out.", "known_error": "It usually reads low, and it failed its check on films. For about 55 bulk oxide glasses at room temperature, it gave a median 0.8 of the measured value, and 0.65 to 1.1 for eight in ten. About a quarter of those were measured as diffusivities, which we multiplied by our own heat capacities. For 19 oxide and nitride films the median was 0.8 too, but that range was 0.5 to 1.6, and it predicted the changes between one laboratory's films no better than assuming none. In–Zn and In–Ga–Zn oxides read 0.45 to 0.75, and no oxide of Hf or Zr could be checked. Other temperatures are nearly unchecked, and the cold values can be much lower still, as Si₃N₄'s was at 100 K.", "cautions": ["Some of these results are doubtful; see the notes after them."], "at_300_k_w_per_m_k": 0.308, "along_x_y_and_z_at_300_k_w_per_m_k": [0.343, 0.272, 0.309], "by_temperature_w_per_m_k": {"100 K": 0.182, "150 K": 0.231, "200 K": 0.266, "250 K": 0.291, "300 K": 0.308, "400 K": 0.329, "500 K": 0.34, "600 K": 0.346}, "notes_on_the_results": {"cautions": ["In this cell, some interpolated modes away from Γ are imaginary, and are left out."]}}, "dielectric_response": {"method": "Perturbation theory in r²SCAN+rVV10 by our DFT code, on a shifted 2×2×2 mesh, with the ions' part from the harmonic modes at Γ. One soft mode can dominate that part in a cell.", "known_error": "These weren't themselves checked against measurements. In 356 oxide cells both constants were a median 2% above those of a method in VASP, whose static constant erred by about 25% against measured oxides. That one was 1.6 to 1.8 times too high for five of nine films with much La or Zr, and only 0.4 to 0.6 of the four highest measured constants, those of Nb₂O₅, SrTa₂O₆, LaLuO₃ and a bismuth borate.", "electronic_dielectric_constant": 4.72, "static_dielectric_constant": 18.6, "mean_born_charges_e": {"Bi": 3.47, "O": -2.42, "Pb": 2.74}}, "run_times": ["r²SCAN+rVV10 relaxation, perturbation theory with a field and Allen–Feldman sums in our DFT code (98 atoms): 3,204 s on 16 vCPUs (AMD EPYC)."]}